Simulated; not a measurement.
{"formula": "Cd3Te2Se", "space_group": "Cc", "property": "point defect", "of": {"defect": "F on Te's site", "site": ["Te", "4a", 0.3844, 0.2533, 0.6368]}, "method": {"name": "HSE06 supercell at one k-point, with the atoms held where r²SCAN+rVV10 left them after a search in PBEsol, and corrected for its size", "program": "VASP 6.6.1, with our DFT code for the band gap and the permittivities, and pydefect 0.10.1 for the correction"}, "notes": ["Only the nearest neighbours are listed, so longer bonds may be left out.", "The remaining notes are on the crystal's structure and ground state.", "Without spin–orbit coupling, a narrow gap in r²SCAN+rVV10 of a compound of Sb, Te, Hg or Tl can be too wide as well as too narrow.", "With spin–orbit coupling a gap in r²SCAN+rVV10 is usually too narrow, so it needn't be nearer the real one than the gap without."], "caution": "Some of these results are doubtful; see the notes after them.", "values": {"host_band_gap_eV": 1.47, "stable_charges": [1, -1], "further_charges_may_be_stable": true, "transition_levels": [{"charges": "+1/-1", "above_valence_band_eV": 1.45, "below_conduction_band_eV": 0.02}]}, "structure": {"cell": {"a": 7.808, "b": 13.531, "c": 7.801, "beta": 109.37}, "sites": [["Cd", "4a", 0, 0.0756, 0], ["Cd", "4a", 0.0038, 0.2404, 0.5182], ["Cd", "4a", 0.0236, 0.4164, 0.0196], ["Te", "4a", 0.3831, 0.0846, 0.1373], ["Te", "4a", 0.3844, 0.2533, 0.6368], ["Se", "4a", 0.3839, 0.42, 0.138]], "relaxed_in": "r²SCAN+rVV10", "starting_structure": "a calculated one from the Alexandria database"}, "ground_state": {"method": "r²SCAN+rVV10", "program": "our DFT code", "energy_above_hull_meV_per_atom": 7, "magnetic_order": "none"}, "notes_on_the_results": {"notes": ["Charges from +1 to −1 were calculated, in a supercell of 48 atoms whose images lie 11.9 Å apart. There, at one mean-value k-point, away from Γ, VASP relaxed 13 defect structures with PBEsol, and then, with r²SCAN+rVV10, the best at each charge that the defect held. A relaxation stops, often at its first step in the second functional, once it is predicted to gain under 4 meV more in the first or 8 meV in the second, and that gain is counted. One that runs out of steps may have up to 50 meV left. The size correction (after Kumagai and Oba) uses a static permittivity of 10.4. Of two sites it is on the one that is lowest at a charge of +1, by 0.02 eV in PBEsol. Its other charges were started only there, and on another site its levels may differ.", "VASP then ran HSE06 on three of the defect's structures and on the perfect cell, with the atoms held. Those are the states that were stable in r²SCAN or might become so, and the hybrid hasn't tested any other charge. The valence-band top is the perfect cell's highest level, moved by r²SCAN's step from its k-point to the true top, and the gap of 1.5 eV is HSE06's by our DFT code. These values leave out spin–orbit coupling, which narrows the ground state's gap by 0.21 eV.", "As the Fermi level rises through the gap, the defect's charge goes from +1 to −1. (+1/−1) lies 1.45 eV above the valence-band top and 0.02 eV below the conduction-band bottom. It takes more than one electron at once, but there the charge 0 lies 0.01 eV higher by a hydrogen-like estimate, so near that a negative U isn't shown.", "Counting from the valence-band top, the study from r²SCAN+rVV10's energies, in the same gap, has (+1/−1) at 1.24 eV.", "At a charge of +1, it has 3 Cd at 2.35 to 2.44 Å, where Te had 4 Cd at 2.81 Å (of which 1 Cd is now 4.10 Å away), and lies 0.7 Å off the site. At a charge of −1, it has 3 Cd at 2.24 to 2.81 Å, where Te had 4 Cd at 2.81 Å (of which 1 Cd is now 3.10 Å away), and lies 1.2 Å off the site, and 2 Cd atoms have moved 0.8 to 1.0 Å towards the defect's site.", "The level (+1/−1) lies so near the conduction-band bottom that the charge −1 may not be stable."], "on_the_method": {"known_error": "Twenty donors' levels were 0.13 eV from measured ones on average, but the eight deeper than 0.1 eV were 0.3 off and the worst 1.2."}}, "run_times": {"this_property": ["Our DFT code, r²SCAN single point, 2 runs (12 atoms): 49 s (3×3×3 k-mesh) and 52 s (108 k-points) on 4 vCPUs.", "Our DFT code, r²SCAN single point with band energies, 2 runs (12 atoms, 3×3×3 k-mesh): 15 s (bands at 5 k-points) and 65 s (bands at 80 k-points) on 4 vCPUs.", "Our DFT code, HSE06 single point (12 atoms, 36 k-points): 3.1 min on 16 vCPUs (AMD EPYC).", "Our DFT code, r²SCAN single point with band energies (12 atoms, 60 k-points, bands at 4 k-points): 60 s on 4 vCPUs (Intel Xeon Platinum 8259CL).", "Our DFT code, r²SCAN DFPT Γ-point phonons, permittivity and Born charges with their ground state (12 atoms, 4×4×4 k-mesh, 6×6×6 k-mesh for the density and further k-points of its own for the field's response): 17 s on one H100 GPU.", "pydefect, finite-size charge corrections, 13 runs: 2 to 3 s each on 4 vCPUs, summing to 27 s.", "Its runs, timed or not, include those on the perfect crystal, and the semilocal search for the defect's structures."]}}